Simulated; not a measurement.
{"formula": "Pd6Au2Zn", "space_group": "C2/m", "property": "relaxed structure and formation energy", "method": {"name": "r²SCAN", "program": "dft", "known_error": "On alloys and other crystals with few anions or none in our tests, it missed measured formation enthalpies by 0.05 eV per atom and volumes by 1.5% on average. Its competing phases and elements may have used any of our builds. Put on one zero, their energies agreed within 0.13 meV per atom in nine of ten, but about one magnetic run in fifty ended in another state."}, "notes": ["A learned potential took the relaxation's first steps, and DFT finished it. No distortion of lower symmetry was looked for, except any that an order of spins or orbitals brings, so the crystal may be unstable against one.", "The values with spin–orbit coupling rest on a further run, with no atom moved. All the others leave it out.", "The hull is built from a list of measured and predicted phases of these elements, in the same method. Most of those were relaxed by a learned potential and then loosely by DFT, which in a few left the potential's cell as it was.", "In our tests the cohesive energies of 22 transition metals missed by 0.4 eV per atom on average, and a compound carries its elements' errors in proportion.", "The states at the Fermi level are averaged over about 0.1 eV.", "A label such as Pd1 counts that element's sites, in the structure's order.", "The formation energy is relative to fcc Pd (ferromagnetic in r²SCAN, unlike the real metal; the moments lower that metal by about 10 meV per Pd atom), fcc Au and hcp Zn.", "Our list of phases has no other structure of this formula, so none was compared."], "values": {"formation_energy_eV_per_atom": -0.206, "energy_above_hull_meV_per_atom": 5, "cohesive_energy_eV_per_atom": 3.86, "band_gap_eV": 0.0, "states_at_fermi_level_per_eV_per_atom": 0.76, "unenhanced_sommerfeld_coefficient_mJ_per_K2_per_mol_of_atoms": 1.78, "density_g_per_cm3": 13.23, "volume_Å3_per_atom": 15.31, "magnetic_order": "none", "formation_energy_with_spin_orbit_eV_per_atom": -0.21, "band_gap_with_spin_orbit_eV": 0.0, "states_at_fermi_level_with_spin_orbit_per_eV_per_atom": 0.75, "dimensions_of_bonding": 3, "is_polar": false, "nearest_neighbours_Å": {"Pd–Pd": 2.69, "Pd–Zn": 2.69, "Pd–Au": 2.79}, "neighbours": {"Pd1": "1 Zn at 2.71 Å, 6 Pd at 2.74 to 2.95 Å and 5 Au (2 at 2.82, 1 at 2.83 and 2 at 2.84 Å) [cuboctahedron]", "Pd2": "8 Pd at 2.69 to 2.80 Å, 3 Zn (1 at 2.73 and 2 at 2.83 Å) and 1 Au at 2.79 Å [cuboctahedron]", "Pd3": "2 Zn at 2.69 Å, 7 Pd at 2.71 to 2.83 Å and 3 Au (2 at 2.84 and 1 at 2.87 Å) [cuboctahedron]", "Au": "9 Pd at 2.79 to 2.87 Å and 3 Au (1 at 2.80 and 2 at 2.81 Å) [cuboctahedron]", "Zn": "12 Pd at 2.69 to 2.83 Å [cuboctahedron]"}, "shortest_distances_of_other_pairs_Å": {"Au–Zn": 3.87, "Zn–Zn": 3.94}, "lowest_mixture_of_other_formulas": [{"formula": "PdAu", "space_group": "I4_1/amd", "share_of_atoms": 0.444, "formation_energy_eV_per_atom": -0.111, "structure_is_from": "our own calculations"}, {"formula": "Pd8Zn", "space_group": "I4/mmm", "share_of_atoms": 0.333, "formation_energy_eV_per_atom": -0.166, "structure_is_from": "OQMD"}, {"formula": "Pd2Zn", "space_group": "Pnma", "share_of_atoms": 0.222, "formation_energy_eV_per_atom": -0.48, "structure_is_from": "the Materials Project"}], "energy_above_that_mixture_meV_per_atom": 5}, "structure": {"cell": {"a": 8.888, "b": 3.941, "c": 8.367, "beta": 109.91}, "sites": [["Pd", "4i", 0.0059, 0, 0.6782], ["Pd", "4i", 0.3262, 0, 0.1066], ["Pd", "4i", 0.3446, 0, 0.7899], ["Au", "4i", 0.3323, 0, 0.4422], ["Zn", "2a", 0, 0, 0]], "relaxed_in": "r²SCAN", "before_relaxation": {"source": "a calculated one from the Alexandria database", "space_group": "C2/m", "cell": {"a": 8.92, "b": 3.999, "c": 8.423, "beta": 109.13}, "sites": [["Pd", "4i", 0.0055, 0, 0.6779], ["Pd", "4i", 0.3267, 0, 0.1065], ["Pd", "4i", 0.3432, 0, 0.7884], ["Au", "4i", 0.3324, 0, 0.4421], ["Zn", "2a", 0, 0, 0]]}}, "notes_on_the_results": {"notes": ["The relaxed crystal is itself among the listed phases, one from Alexandria.", "No lower state came from starting with parallel or opposed spins."]}, "run_times": {"relaxation_and_ground_state": ["The learned potential PET-MAD, first guess at the structure, which DFT may not use (9 atoms): 13 s on 4 vCPUs (AMD EPYC).", "r²SCAN single point, 2 runs (9 atoms): 12 s (240 k-points, light settings) and 14 s (72 k-points, spin-polarised) on 4 vCPUs (AMD EPYC).", "r²SCAN single point, 11 runs (9 atoms): from 9 s to 13 s (both of those: 240 k-points, spin-polarised, light settings) on 16 vCPUs, summing to 2.0 min.", "r²SCAN relaxation (9 atoms, 288 k-points, 6 steps): 15 s on 16 vCPUs (AMD EPYC).", "r²SCAN single point with band energies (9 atoms, 320 k-points, bands at 432 k-points): 23 s on 16 vCPUs (AMD EPYC).", "r²SCAN single point with density of states (9 atoms, 144 k-points, 1,152-point k-mesh for the density of states): 15 s on 16 vCPUs (AMD EPYC).", "r²SCAN+SOC single point with density of states (9 atoms, 144 k-points, 1,152-point k-mesh for the density of states): 42 s on 16 vCPUs (AMD EPYC).", "Together these used 60 vCPU-minutes."]}}